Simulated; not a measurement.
{"material": "amorphous SiO₂/largely crystalline HfO₂ with an oxide layer of 50% Ca and 50% Sn", "family": "dipole layers between amorphous silica and largely crystalline hafnia", "design": {"dopant": "Sn", "codopant": "Ca", "share": 50}, "added_cations_1e14_per_cm2": {"Ca": 3.63, "Sn": 3.63}, "method": "Learned potentials made this structure. NEP89 quenched the two films, and PET-MAD relaxed them, and then, with every mass set to 25 u, melted the middle of the stack at 5000 K, held it at 3200 K for 4.5 ps, cooled it to 1400 K in 9 ps and then to 100 K, and relaxed it. r²SCAN at 500 eV (PAW, Γ point, dipole correction) then relaxed it for up to 12 steps, towards 0.12 eV/Å. Atoms tagged 0 stayed where the potentials put them, and those tagged 2 moved as one body. The undoped stacks' and crystalline oxides' values were calculated beforehand in the DFT code, with the same PAW files. A threshold shift is the vacuum step of a blank, which is the same stack with a layer of HfO₂, less this stack's.", "check_against_measurements": "This method missed its check: for six elements, differences between mean shifts were 0.32 V off, where 0.25 was allowed and predicting no change gives 0.44. That supports a large change's direction, and not its size. The other quantities are unchecked. No measured shift was compared for Ca. No measured shift was compared for Sn.", "limits": "There is no silicon channel, gate metal or fixed charge, and the layer was put at the interface by hand. The potentials have no explicit long-range electrostatics. PET-MAD's energies favour large dipoles more than r²SCAN's do, so it probably exaggerates differences between layers. The slab's free faces can set its gap. The melt's height is fixed by an assumed volume for each oxide, which the added thickness mostly repeats.", "note": "This is one small glass. Its step scatters from glass to glass by 0.6 to 1.2 V, depending on the layer, so only the mean of many is a prediction. A state's shares are as the DFT code divides it among the atoms, and another division would give other shares.", "zero_of_the_shifts": "The blank only adds HfO₂ to HfO₂, which should shift nothing, yet its vacuum step lies 0.26 ± 0.05 V from that of the stack with no layer, for an unknown cause. So the zero of these shifts is unsure by about that much, and those from the blank were mostly more negative than the measured ones.", "threshold_shift_of_all_cells_V": {"mean": -0.522, "standard_error": 0.074, "cells": 123, "mean_from_the_stack_with_no_layer": -0.273}, "r2SCAN": {"vacuum_step_hafnia_less_silica_eV": -0.923, "slab_gap_eV": 3.441, "highest_filled_state_shares": {"O": 0.95, "Si": 0.0, "Hf": 0.05, "Sn": 0.0, "Ca": 0.0}, "lowest_empty_state_shares": {"O": 0.59, "Si": 0.03, "Hf": 0.09, "Sn": 0.27, "Ca": 0.02}, "threshold_shift_V": -0.353, "largest_force_left_eV_per_angstrom": 0.115, "dopants": {"Ca": {"effective_coordination_number": 4.5, "oxygen_bond_angstrom": 2.36, "share_of_its_oxygens_on_Si": 0.4, "share_of_its_oxygens_on_Hf": 0.53}, "Sn": {"effective_coordination_number": 4.74, "oxygen_bond_angstrom": 2.023, "share_of_its_oxygens_on_Si": 0.37, "share_of_its_oxygens_on_Hf": 0.63}}, "Si_O_Si_bridges": 42, "oxygens_on_one_Si": 12, "O_O_bonds": 0}, "structure_from_the_learned_potentials": {"cell_angstrom": [10.5, 10.5, 29.0], "elements": "O O O O O O Si O Si Si Si O O O O O Si Si Si O O O O O O Si Si Si O O O Si O O O O Si O O O O Si O O O O Si Si O O Si Si O O Si O O O O O Si Si Si Si O O O Si O O O Si O O Hf O O Hf Hf Hf O O O Hf O O O O Hf O O O Hf O O Hf O O O O Hf O Hf O O Hf O O O O O O Hf Hf Hf O Hf Hf O O O Hf Hf O Hf O O O Hf O Hf O O O O O O O O Hf Hf O O Hf O O O Sn Ca O O Sn Sn Ca Sn Ca O O O O O Ca O O", "tags": "01000110010010111010110110011101111010000110111101110000110000011010101022221112112112212212212122211122122221112211111112221112121121212122221111111111111111111111", "positions_angstrom": [[2.609, 7.785, 8.262], [6.514, 5.156, 12.074], [5.663, 5.964, 8.479], [4.306, 8.141, 6.314], [8.296, 1.01, 6.151], [9.371, 9.214, 14.021], [7.947, 3.193, 14.064], [8.242, 5.737, 7.474], [5.286, 4.387, 8.413], [9.611, 3.615, 11.739], [10.488, 8.053, 6.428], [6.395, 3.799, 7.404], [4.054, 4.87, 11.416], [2.153, 3.563, 5.694], [5.702, 3.763, 9.829], [1.241, 9.585, 9.546], [0.605, 6.222, 11.742], [8.825, 5.439, 5.988], [1.276, 8.024, 9.137], [3.838, 4.085, 7.751], [4.415, 1.216, 10.023], [0.236, 7.437, 12.766], [0.274, 1.742, 5.984], [5.404, 2.637, 12.064], [5.938, 6.255, 14.47], [6.728, 1.001, 6.481], [0.624, 3.317, 6.228], [2.6, 4.179, 11.454], [7.814, 7.093, 9.645], [6.496, 2.922, 14.711], [6.477, 1.127, 8.109], [5.596, 0.347, 9.295], [8.181, 3.039, 12.363], [6.635, 10.347, 10.426], [3.825, 4.577, 15.512], [6.797, 8.0, 7.498], [0.718, 3.209, 9.324], [1.538, 8.068, 5.91], [9.853, 0.628, 8.178], [2.889, 5.972, 6.239], [6.051, 10.086, 6.057], [0.222, 2.272, 14.239], [1.784, 4.188, 10.046], [4.785, 4.361, 5.334], [4.029, 0.316, 12.49], [1.798, 5.289, 12.355], [4.173, 1.64, 11.592], [0.247, 0.381, 9.575], [9.567, 6.902, 5.69], [9.803, 3.219, 10.167], [6.496, 6.54, 12.942], [9.4, 7.61, 13.687], [9.976, 4.324, 5.658], [4.895, 9.647, 8.378], [7.15, 6.618, 8.291], [6.222, 2.207, 5.497], [0.964, 0.922, 14.605], [9.645, 0.079, 10.691], [7.487, 4.775, 5.225], [0.604, 3.731, 7.782], [3.409, 4.463, 6.217], [5.507, 8.925, 7.06], [6.265, 3.812, 5.783], [5.495, 4.126, 11.386], [2.858, 2.606, 11.814], [0.049, 7.833, 8.08], [1.222, 1.677, 9.514], [2.859, 7.511, 6.678], [1.05, 6.997, 10.371], [9.984, 9.557, 6.079], [9.082, 2.078, 14.51], [9.77, 0.587, 6.571], [8.859, 3.675, 21.761], [1.866, 8.926, 21.768], [7.11, 10.34, 22.246], [3.61, 1.28, 23.775], [0.034, 4.479, 19.94], [3.75, 0.977, 18.315], [1.866, 3.693, 19.586], [5.361, 2.427, 23.349], [10.428, 8.982, 16.499], [4.763, 4.717, 17.975], [3.615, 8.971, 23.726], [2.028, 9.012, 19.62], [1.938, 6.891, 15.716], [1.863, 6.204, 21.958], [7.112, 6.531, 23.77], [9.676, 6.84, 15.091], [7.111, 5.09, 22.245], [1.862, 3.676, 21.764], [8.661, 9.841, 18.134], [5.364, 3.673, 21.762], [3.611, 10.339, 22.25], [6.814, 9.987, 13.835], [8.861, 8.924, 21.764], [5.473, 3.521, 16.345], [0.113, 6.53, 23.773], [5.36, 0.952, 21.961], [7.112, 1.281, 23.771], [6.985, 7.682, 19.578], [0.296, 7.017, 17.027], [1.807, 7.476, 18.356], [8.86, 2.428, 23.346], [3.613, 3.722, 23.72], [3.856, 7.716, 19.768], [1.864, 7.675, 23.35], [1.862, 0.954, 21.96], [0.111, 1.282, 23.773], [3.613, 6.529, 23.771], [9.526, 5.337, 17.23], [9.845, 7.266, 18.866], [3.518, 4.964, 20.125], [0.112, 10.341, 22.249], [3.612, 5.09, 22.245], [8.766, 8.598, 19.668], [7.075, 10.317, 20.135], [5.269, 3.752, 19.624], [3.862, 6.719, 15.213], [7.11, 4.623, 19.973], [4.485, 7.215, 16.946], [3.681, 8.533, 14.289], [5.362, 7.676, 23.346], [1.862, 2.427, 23.348], [0.111, 8.972, 23.724], [5.495, 8.913, 19.674], [3.646, 10.236, 20.143], [3.612, 2.443, 19.695], [8.862, 0.951, 21.958], [3.502, 6.32, 18.395], [5.36, 8.924, 21.762], [7.288, 0.865, 18.258], [7.505, 7.734, 16.414], [5.362, 6.202, 21.956], [1.507, 2.398, 18.06], [7.109, 8.973, 23.721], [0.801, 3.503, 15.16], [7.112, 3.724, 23.723], [5.374, 10.262, 18.127], [0.109, 3.723, 23.72], [0.111, 5.091, 22.246], [8.862, 7.676, 23.35], [8.862, 6.203, 21.959], [0.199, 9.879, 20.034], [8.78, 4.277, 18.844], [8.018, 7.135, 13.025], [8.423, 4.68, 14.365], [5.532, 7.642, 12.248], [8.418, 9.395, 15.879], [8.107, 0.476, 12.3], [3.809, 2.165, 16.59], [2.011, 4.906, 17.873], [7.978, 5.872, 15.885], [2.275, 3.498, 16.409], [0.109, 0.571, 17.862], [5.13, 9.338, 13.203], [8.258, 9.15, 9.406], [8.723, 2.322, 18.564], [0.218, 2.85, 12.674], [2.233, 10.231, 18.008], [7.152, 4.459, 17.025], [7.568, 0.606, 16.323], [1.438, 9.279, 14.702], [9.818, 5.232, 11.704], [5.839, 2.376, 18.212]]}, "structure_after_r2SCAN": {"cell_angstrom": [10.5, 10.5, 29.0], "elements": "O O O O O O Si O Si Si Si O O O O O Si Si Si O O O O O O Si Si Si O O O Si O O O O Si O O O O Si O O O O Si Si O O Si Si O O Si O O O O O Si Si Si Si O O O Si O O O Si O O Hf O O Hf Hf Hf O O O Hf O O O O Hf O O O Hf O O Hf O O O O Hf O Hf O O Hf O O O O O O Hf Hf Hf O Hf Hf O O O Hf Hf O Hf O O O Hf O Hf O O O O O O O O Hf Hf O O Hf O O O Sn Ca O O Sn Sn Ca Sn Ca O O O O O Ca O O", "tags": "01000110010010111010110110011101111010000110111101110000110000011010101022221112112112212212212122211122122221112211111112221112121121212122221111111111111111111111", "positions_angstrom": [[2.609, 7.785, 8.262], [6.464, 5.328, 11.974], [5.663, 5.964, 8.479], [4.306, 8.141, 6.314], [8.296, 1.01, 6.151], [9.305, 9.569, 13.697], [7.871, 3.561, 13.935], [8.242, 5.737, 7.474], [5.286, 4.387, 8.413], [9.548, 3.782, 11.626], [10.488, 8.053, 6.428], [6.395, 3.799, 7.404], [4.027, 4.995, 11.269], [2.153, 3.563, 5.694], [5.746, 3.785, 9.814], [1.226, 9.633, 9.536], [0.596, 6.361, 11.703], [8.825, 5.439, 5.988], [1.279, 8.074, 9.114], [3.838, 4.085, 7.751], [4.364, 1.361, 9.903], [0.188, 7.659, 12.591], [0.274, 1.742, 5.984], [5.344, 2.77, 12.013], [5.948, 6.584, 14.284], [6.728, 1.001, 6.481], [0.624, 3.317, 6.228], [2.564, 4.338, 11.393], [7.803, 7.083, 9.651], [6.399, 3.293, 14.502], [6.477, 1.127, 8.109], [5.53, 0.401, 9.27], [8.111, 3.271, 12.257], [6.484, 10.418, 10.492], [3.702, 4.984, 15.159], [6.797, 8.0, 7.498], [0.669, 3.264, 9.326], [1.538, 8.068, 5.91], [9.853, 0.628, 8.178], [2.889, 5.972, 6.239], [6.051, 10.086, 6.057], [0.131, 2.636, 14.167], [1.702, 4.292, 10.023], [4.785, 4.361, 5.334], [3.939, 0.484, 12.338], [1.796, 5.442, 12.331], [4.115, 1.814, 11.475], [0.21, 0.413, 9.58], [9.567, 6.902, 5.69], [9.711, 3.346, 10.07], [6.482, 6.772, 12.731], [9.331, 7.953, 13.442], [9.976, 4.324, 5.658], [4.895, 9.647, 8.378], [7.15, 6.618, 8.291], [6.222, 2.207, 5.497], [0.83, 1.329, 14.747], [9.588, 0.125, 10.678], [7.487, 4.775, 5.225], [0.604, 3.731, 7.782], [3.409, 4.463, 6.217], [5.507, 8.925, 7.06], [6.265, 3.812, 5.783], [5.472, 4.253, 11.329], [2.812, 2.768, 11.755], [0.049, 7.833, 8.08], [1.151, 1.736, 9.587], [2.859, 7.511, 6.678], [1.102, 7.045, 10.328], [9.984, 9.557, 6.079], [9.011, 2.499, 14.472], [9.77, 0.587, 6.571], [8.763, 4.23, 21.434], [1.77, 9.481, 21.441], [7.014, 10.895, 21.92], [3.514, 1.835, 23.449], [-0.054, 5.013, 19.644], [3.681, 1.467, 18.03], [1.764, 4.215, 19.282], [5.265, 2.982, 23.022], [10.3, 9.388, 16.16], [4.616, 5.195, 17.645], [3.519, 9.526, 23.4], [1.909, 9.555, 19.282], [1.834, 7.358, 15.427], [1.767, 6.76, 21.632], [7.016, 7.086, 23.444], [9.539, 7.228, 14.867], [7.015, 5.645, 21.918], [1.766, 4.232, 21.437], [8.604, 10.361, 17.786], [5.269, 4.228, 21.436], [3.515, 10.894, 21.923], [6.75, 10.158, 13.704], [8.765, 9.479, 21.438], [5.349, 3.976, 16.078], [0.017, 7.086, 23.446], [5.264, 1.508, 21.634], [7.016, 1.836, 23.444], [6.931, 8.233, 19.285], [0.18, 7.47, 16.774], [1.73, 8.007, 18.029], [8.765, 2.983, 23.02], [3.517, 4.277, 23.394], [3.777, 8.256, 19.435], [1.768, 8.23, 23.024], [1.766, 1.509, 21.633], [0.015, 1.837, 23.447], [3.518, 7.084, 23.445], [9.387, 5.82, 17.023], [9.815, 7.826, 18.608], [3.417, 5.503, 19.801], [0.016, 10.896, 21.922], [3.516, 5.645, 21.918], [8.71, 9.165, 19.354], [6.995, 10.867, 19.799], [5.156, 4.267, 19.306], [3.731, 7.09, 14.915], [6.986, 5.143, 19.667], [4.382, 7.662, 16.604], [3.607, 8.813, 13.908], [5.266, 8.232, 23.02], [1.766, 2.982, 23.022], [0.015, 9.527, 23.398], [5.42, 9.42, 19.361], [3.538, 10.774, 19.818], [3.5, 2.972, 19.379], [8.766, 1.506, 21.632], [3.396, 6.85, 18.093], [5.264, 9.48, 21.435], [7.2, 1.348, 17.918], [7.4, 8.154, 16.197], [5.266, 6.757, 21.63], [1.372, 2.926, 17.762], [7.013, 9.528, 23.394], [0.735, 3.975, 14.871], [7.016, 4.279, 23.396], [5.286, 10.746, 17.803], [0.013, 4.278, 23.393], [0.016, 5.646, 21.919], [8.766, 8.232, 23.023], [8.767, 6.758, 21.632], [0.109, 10.436, 19.708], [8.671, 4.731, 18.607], [7.98, 7.443, 12.723], [8.335, 5.056, 14.172], [5.49, 7.812, 11.98], [8.255, 9.791, 15.557], [8.079, 0.731, 12.25], [3.689, 2.636, 16.294], [1.891, 5.436, 17.555], [7.837, 6.294, 15.658], [2.178, 3.984, 16.148], [0.05, 1.074, 17.309], [5.133, 9.534, 12.885], [8.153, 9.155, 9.529], [8.616, 2.804, 18.237], [0.137, 2.953, 12.533], [2.156, 10.739, 17.657], [7.028, 4.878, 16.791], [7.432, 1.019, 15.988], [1.417, 9.666, 14.484], [9.814, 5.378, 11.63], [5.708, 2.844, 17.922]]}, "run_times": ["melt and quench of 2 cells with the learned potential PET-MAD, 64 runs (164 atoms): 2,916 to 5,098 s each on 4 vCPUs (AMD EPYC, Intel Xeon).", "r²SCAN relaxation, 128 runs (164 atoms): 119 to 1,020 s each on 16 vCPUs (AMD EPYC, Intel Xeon).", "HSE06 single point, 2 runs (164 atoms): 821 to 843 s each on 16 vCPUs (Intel Xeon)."]}